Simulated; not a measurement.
{"formula": "Be0.5Zn0.5SiN2", "space_group": "Pna2_1", "property": "random alloy", "of": {"alloy": "Be1-xZnxSiN2", "x": 0.5}, "method": {"name": "r²SCAN on a special quasirandom cell of 128 atoms, at 0 K and without the entropy of mixing; the gap is HSE06's without spin–orbit coupling, self-consistent on one k-point, plus what a dense mesh adds in the end members, and with degenerate band edges averaged", "program": "The DFT code, and icet 4.0 for the arrangement", "known_error": "In our tests on 19 crystals other than halides to which it gave over 6 eV, HSE06 missed the measured gap, mostly an edge of absorption, by 0.65 eV on average, and was usually too narrow; in 15 alloys, mostly of tetrahedral semiconductors, its bowing was 0.2 eV off on average."}, "notes": ["A point with no name holds a band edge of an end member, and in the alloy may lie on a valley's slope.", "The distances are means over each shared site's 4 nearest atoms.", "The formation energy is relative to hcp Be, hcp Zn, diamond Si and N₂ molecules.", "Coordinates of k are in the reciprocal axes of the conventional cell."], "values": {"band_gap_eV": 6.02, "band_gap_with_spin_orbit_eV": 6.02, "gap_type": "indirect", "valence_top_at": "zone-boundary point k = (0, 0.5, 0.5)", "conduction_bottom_at": "Γ", "least_direct_gap_eV": 6.14, "gaps_to_the_conduction_edge_at_other_points_eV": {"near k = (0, 0, 0.34)": 6.44, "near k = (0, 0.35, 0)": 6.53}, "bowing_at_this_x_eV": 1.84, "end_members_gaps_in_this_structure_eV": {"BeSiN2": 6.5, "ZnSiN2": 4.86}, "mixing_energy_meV_per_atom": 37.2, "interaction_parameter_eV_per_shared_site": 0.595, "formation_energy_eV_per_atom": -1.146, "density_g_per_cm3": 4.16, "volume_Å3_per_atom": 9.31, "volume_above_vegards_law_percent": 0.5, "mean_nearest_neighbour_distances_Å": {"Be–N": 1.82, "Zn–N": 2.01}}, "structure": {"cell": {"a": 5.118, "b": 5.995, "c": 4.857}, "sites": [[{"Be": 0.5, "Zn": 0.5}, "4a", 0.0839, 0.1251, 0], ["Si", "4a", 0.0785, 0.6252, 0.0015], ["N", "4a", 0.0976, 0.141, 0.394], ["N", "4a", 0.067, 0.6101, 0.3607]], "relaxed_in": "r²SCAN", "starting_structure": "one between the relaxed BeSiN2 and ZnSiN2, both begun in the structure of BeSiN2, which is a measured one from the Crystallography Open Database"}, "ground_state": {"method": "r²SCAN", "program": "dft", "energy_above_hull_meV_per_atom": 37}, "notes_on_the_results": {"notes": ["The bowing is of the gap from zone-boundary point k = (0, 0.5, 0.5) to Γ, which is 8.11 eV in BeSiN2 and 4.86 in ZnSiN2.", "The structure is the supercell's average, in BeSiN2's symmetry, and the atoms lie up to 0.20 Å from its sites. A learned potential took the relaxation's first steps, and DFT finished it."]}, "run_times": {"this_property": ["r²SCAN single point, 2 runs (16 atoms): 6 s (72 k-points, spin-polarised) and 8 s (300 k-points) on 4 vCPUs (AMD EPYC).", "r²SCAN relaxation (16 atoms, 72 k-points, 5 steps): 6 s on 4 vCPUs (AMD EPYC).", "r²SCAN single point with band energies, 3 runs (16 atoms, 72 k-points): from 4 s (bands at 7 k-points) to 9 s (bands at 95 k-points) on 4 vCPUs (AMD EPYC), summing to 19 s.", "The learned potential PET-MAD, first guess at the structure, which DFT may not use (16 atoms): 13 s on 4 vCPUs (AMD EPYC).", "r²SCAN single point, 5 runs (16 atoms): from 7 s (64 k-points) to 21 s (240 k-points) on 4 vCPUs (AMD EPYC), summing to 78 s.", "r²SCAN relaxation, 2 runs (16 atoms): 12 s (36 k-points, 6 steps) and 15 s (72 k-points, 4 steps) on 4 vCPUs (AMD EPYC).", "r²SCAN relaxation (128 atoms, 2×2×2 k-mesh, 4 steps): 39 s on 16 vCPUs (AMD EPYC).", "r²SCAN single point with band energies, 2 runs: 6 s (16 atoms, 72 k-points, bands at 93 k-points) and 31 s (128 atoms, 1 k-point, bands at 7 k-points) on 16 vCPUs (AMD EPYC).", "r²SCAN single point with band energies, 5 runs (16 atoms): from 6 s (8 k-points, bands at 7 k-points) to 13 s (72 k-points, bands at 17 k-points) on 4 vCPUs (AMD EPYC), summing to 47 s.", "The learned potential PET-MAD, relaxations of the shaken end members, with the choice of their supercell (128 atoms): 48 s on 4 vCPUs (AMD EPYC).", "HSE06 single point with band energies, 4 runs (16 atoms, bands at 7 k-points): from 11 s to 21 s (both of those: 8 k-points) on 16 vCPUs (AMD EPYC), summing to 61 s.", "icet and the learned potential PET-MAD, search for a special quasirandom structure, and its relaxation to start DFT from (128 atoms): 69 s on 4 vCPUs (AMD EPYC).", "r²SCAN+SOC single point with band energies, 2 runs (16 atoms, 8 k-points, bands at 7 k-points): 11 to 13 s each on 4 vCPUs (AMD EPYC).", "HSE06 single point with unfolded bands (128 atoms, 1 k-point, bands at 6 k-points): 20 min on 16 vCPUs (AMD EPYC).", "Together these used 6.2 vCPU-hours.", "Its runs, timed or not, include those on its pure end members."]}}